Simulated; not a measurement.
{"title": "Diffusion of Pt through Mo₃Si, by Mo vacancies", "series": ["Guests in Mo₃Si, on the Mo site", "Pt in silicides, on a metal's site"], "method": "Plane-wave PAW DFT in our DFT code, in a neutral periodic cell of the ideal crystal, of fixed size, at 0 K, with no zero-point energy or spin–orbit coupling. The learned potential PET-MAD-S 1.6 proposed starting structures, and gives none of the values. r²SCAN relaxed them with quicker settings: a 2×2×2 k-mesh, a smearing of 0.2 eV, coarser grids, larger cores for a host's late metals, and plane waves that fade out around 390 eV. r²SCAN's energies are single points at those structures, on a 5×5×5 mesh (interpolated from a coarser one) with that cutoff at 570 eV and a search for lower electronic and magnetic states, and are extrapolated from a smearing of 0.1 eV to none. PBEsol, RPBE and optB86b-vdW gave single points on the coarse mesh, with spin only where r²SCAN has moments and with those structures stretched to each one's own lattice, and take r²SCAN's correction for the mesh.", "search": "The potential found 7 forms and tried 56 paths between them. r²SCAN then made 11 relaxations, screened the saddles that could matter by single points, and made 6 climbing-image elastic bands, from bent starts. No saddle's vibrations were calculated. The search allows one vacancy, within 4.6 Å of the guest, and at most one host atom on a wrong site, so it leaves out clusters of vacancies. This is diffusion through the perfect lattice, while in a real film grain boundaries are often much faster.", "definitions": "The migration barrier is the highest saddle of the lowest path found on which the guest can travel without end, over the defect's lowest form. The pair has to travel as a whole, so the vacancy must also get round the guest, or leave it and come back. A binding energy is positive where the two attract. The activation energies are the highest saddle over the lone guest on its site, with and without the cost of making the vacancy, and hold at low temperature while few guests are paired. But where a vacancy costs less than the binding energy, most guests on these sites are paired in equilibrium, so the one with equilibrium vacancies counts from the pair, and equals the migration barrier. Clusters aren't allowed for. A guest that prefers another sort of site has to pay that difference too. A removed host atom goes to a reservoir at either of two limits. Each is where the host meets that pure element (body-centred cubic Mo; diamond-cubic Si) or, if that comes first, where the other element's vacancies cost nothing. Each method has its own limits, which are named as in r²SCAN. These are outer bounds, which ignore antisites, the host's other compounds and any that the guest would form. A relaxation volume is by how much the defect would swell a free crystal, and directions are on the conventional cell's three axes.", "known_errors": "Against measurements, the main method's activation energies with equilibrium vacancies, taken at a pure element's chemical potential or midway between the two and not at these records' narrower limits, were 51% off on average (2.25 eV, and at worst 101% too high, for Mo in MoSi₂) for 10 cases in TiC, ZrC, NbC, NiAl, MoSi₂, TiSi₂, CoSi₂ and TiN, and 9 were too high. That misses our mark for the values. The other functionals erred alike. The cell's size and the search's limits explain a part. The rest, which wasn't tested, is probably that real samples are off stoichiometry, and diffuse by clusters of defects or along boundaries. So diffusion in a real film may be many decades faster. The barrier wasn't checked apart from the other terms. In tests, a final mesh 1.6 times as dense moved 9 barriers by 0.01 eV on average (0.4% of their size, and 0.03 eV at most), and 21 vacancies' formation energies by 0.03 eV on average (1.4% of their size, and 0.13 eV at most). Cells of twice the size moved 14 barriers by 0.09 eV on average (3.0% of their size, and 0.39 eV at most), and 12 vacancies' formation energies by 0.07 eV on average (2.3% of their size, and 0.29 eV at most). VASP in our DFT code's place moved 7 barriers by 0.01 eV on average (0.3% of their size, and 0.02 eV at most), and 4 vacancies' formation energies by 0.01 eV on average (0.3% of their size, and 0.02 eV at most). The search can miss a lower path or form. Of 53 routes that a test searched again, twice as hard and with other potentials, 4 ended with a saddle or a resting form over 0.1 eV lower, and 2 with one that much higher, by up to 23% of the barrier. Binding energies are less sure in proportion. The denser mesh moved 7 of them by 0.03 eV on average (9% of their size, and 0.06 eV at most), and the larger cells moved 10 by 0.04 eV (10%, and 0.14 eV at most).", "doubts": ["Some of these results are doubtful; see the notes after them."], "host": {"name": "Mo₃Si", "structure": "Cr₃Si type (A15)", "space_group": "Pm-3n (223)", "r²SCAN lattice constants, Å": [4.884, 4.884, 4.884], "r²SCAN bulk modulus, GPa": 264, "supercell": "128 sites, at least 13.81 Å from their images", "formation energy, eV per atom": {"r²SCAN": -0.33, "PBEsol": -0.37, "RPBE": -0.31, "optB86b-vdW": -0.31}, "r²SCAN mean Bader charges, e": {"Mo": 0.2, "Si": -0.62}, "r²SCAN chemical potentials, in eV from the pure elements'": {"Mo-rich": {"Mo": 0.0, "Si": -1.32}, "Si-rich": {"Mo": -0.44, "Si": 0.0}}}, "values": {"migration barrier, eV": {"r²SCAN": 3.06, "PBEsol": 3.05, "RPBE": 2.81, "optB86b-vdW": 2.9}, "vacancy's formation energy, eV": {"against pure Mo": {"r²SCAN": 2.22, "PBEsol": 2.33, "RPBE": 2.03, "optB86b-vdW": 2.16}, "Mo-rich": {"r²SCAN": 2.22, "PBEsol": 2.33, "RPBE": 2.03, "optB86b-vdW": 2.16}, "Si-rich": {"r²SCAN": 1.78, "PBEsol": 1.83, "RPBE": 1.62, "optB86b-vdW": 1.75}}, "activation energy with equilibrium vacancies, eV": {"Mo-rich": {"r²SCAN": 4.01, "PBEsol": 4.11, "RPBE": 3.62, "optB86b-vdW": 3.79}, "Si-rich": {"r²SCAN": 3.57, "PBEsol": 3.61, "RPBE": 3.21, "optB86b-vdW": 3.38}}, "binding energy of the lowest pair, eV": {"r²SCAN": 1.27, "PBEsol": 1.27, "RPBE": 1.21, "optB86b-vdW": 1.27}, "activation energy at a fixed concentration of vacancies, eV": {"r²SCAN": 1.79, "PBEsol": 1.78, "RPBE": 1.59, "optB86b-vdW": 1.63}, "r²SCAN binding energy of a pair 4.57 Å apart, partly with the quicker settings, eV": 0.19, "the path's highest hop that moves the guest": {"in which": "the guest moves 2.92 Å", "its top over the lowest pair, eV": {"r²SCAN": 1.79, "PBEsol": 1.85, "RPBE": 1.63, "optB86b-vdW": 1.73}}, "directions": "That barrier is for travel along [0 1 0] or any equivalent. A vacancy that goes further than 4.6 Å from the guest wasn't tried, and might open more directions at that barrier.", "migration barrier in all three dimensions (an upper bound), eV": {"r²SCAN": 3.28, "PBEsol": 3.25, "RPBE": 3.01, "optB86b-vdW": 3.09}, "agreement": "r²SCAN, PBEsol, RPBE and optB86b-vdW put the migration barrier from 2.81 to 3.06 eV, a spread of 8% of r²SCAN's value."}, "rates": {"about": "Each is log₁₀ of a rate in s⁻¹, as ν exp(−E/kT) with that functional's energy. ν is 4 THz, the frequency in a sine-shaped well of the limiting hop's r²SCAN height, length and mass. That leaves out the entropy and the number of equivalent hops, which can add two or more decades, and an error of 0.1 eV is 0.75 decades at 400 °C.", "one pair's passages over the highest saddle": {"100 °C": {"r²SCAN": -28.7, "PBEsol": -28.6, "RPBE": -25.3, "optB86b-vdW": -26.5}, "400 °C": {"r²SCAN": -10.3, "PBEsol": -10.2, "RPBE": -8.4, "optB86b-vdW": -9.1}, "800 °C": {"r²SCAN": -1.8, "PBEsol": -1.7, "RPBE": -0.6, "optB86b-vdW": -1.0}}}, "the lowest form, in r²SCAN": {"form": "The guest is on a site of Mo, 0.38 Å from its centre. Empty site: Mo (2.1 Å from the guest).", "guest's nearest atoms' distances, Å": {"Si": [2.53, 2.53, 2.92, 2.92], "Mo": [2.73, 2.89, 2.89, 2.89, 2.89, 3.14, 3.14, 3.14, 3.14]}, "guest's Bader charge, e": -1.03, "guest's Bader volume, Å³": 20.6, "guest's moment, μB": 0.0, "relaxation volume, Å³": -6.5, "atoms around the guest (x y z from it, Å)": "Si -0.89 0.00 2.37; Si -0.89 0.00 -2.37; Mo 2.73 0.00 0.00; Mo -0.84 -2.49 1.22; Mo -0.85 2.49 1.22; Mo -0.84 -2.49 -1.22; Mo -0.84 2.49 -1.22; Si 1.60 2.45 0.00; Si 1.60 -2.45 0.00; Mo 1.59 -1.23 2.42; Mo 1.59 1.23 2.42; Mo 1.59 1.23 -2.42; Mo 1.59 -1.23 -2.42"}, "the highest saddle, in r²SCAN": {"on a hop in which": "an atom of Mo moves 3.07 Å", "that atom's nearest atoms' distances, Å": {"Si": [2.4, 2.43], "Mo": [2.47, 2.51, 2.91, 2.98], "Pt": [2.6]}, "guest's nearest atoms' distances, Å": {"Si": [2.46, 2.66, 3.01, 3.07], "Mo": [2.6, 2.64, 2.73, 2.85, 2.87, 3.0, 3.03, 3.17]}, "guest's Bader charge, e": -1.21, "guest's Bader volume, Å³": 19.9, "guest's moment, μB": 0.0, "relaxation volume, Å³": -1.5, "atoms around the guest (x y z from it, Å)": "Si -1.06 0.23 2.20; Mo -1.93 1.40 -1.05; Mo 2.62 0.25 -0.21; Si 1.43 -2.23 -0.20; Mo -1.03 -2.31 1.04; Mo -1.03 -2.25 -1.42; Mo 1.43 -1.02 2.27; Mo 1.42 1.45 2.21; Si -0.96 0.08 -2.85; Mo -0.98 2.73 0.87; Si 1.42 2.71 -0.21; Mo 1.43 -1.01 -2.64; Mo 1.39 1.44 -2.59"}, "path": {"about": "Energies here are r²SCAN's with the quicker settings, over form A, which is the lowest with the final ones. These hops can be repeated without end, and each round advances the guest by 2.44 Å along [0 1 0] on average.", "forms": {"A": {"energy, eV": 0.0, "form": "The guest is on a site of Mo, 0.38 Å from its centre. Empty site: Mo (2.1 Å from the guest)."}, "B": {"energy, eV": 0.7, "form": "The guest is on a site of Mo, 0.05 Å from its centre. Empty site: Mo (3.0 Å from the guest)."}}, "hops": [{"from": "A", "to": "B", "in which": "an atom of Mo moves 3.07 Å", "top, eV": 3.0}, {"from": "B", "to": "B", "in which": "the guest moves 2.92 Å", "top, eV": 1.72}, {"from": "B", "to": "A", "in which": "an atom of Mo moves 3.07 Å", "top, eV": 3.0}]}, "notes_on_the_results": {"doubts": ["A host atom's hop limits the path, and atoms can take wrong sites well under its top. Cycles with two host atoms on wrong sites weren't tried, so the barrier is an upper bound."]}, "run_times": ["r²SCAN relaxation of the perfect supercell, in our DFT code (128 atoms): 153 s on 16 vCPUs (Intel Xeon).", "r²SCAN single points at the full cutoff, on the fine mesh with a search for lower electronic states, and on the coarse mesh, in our DFT code, 7 runs (127 to 128 atoms): 49 to 54 s each on one H100.", "single points in PBEsol, RPBE, optB86b-vdW, in our DFT code, 4 runs (127 to 128 atoms): 15 to 33 s each on one H100.", "relaxations of a reference crystal or molecule in each functional, in our DFT code, 8 runs (1 to 8 atoms): 11 to 32 s each on 8 vCPUs (AMD EPYC, AMD EPYC 9755, Intel Xeon).", "a search for forms and paths with the learned potential PET-MAD-S 1.6, which only proposes structures (127 atoms): 859 s on 8 vCPUs (AMD EPYC).", "a stretch of the search for the lowest path, which is many r²SCAN relaxations and elastic bands, in our DFT code (127 atoms): 231 s on one H100.", "a search for single sites' forms with the learned potential PET-MAD-S 1.6, which only proposes structures, 2 runs (127 to 128 atoms): 86 to 691 s each on 4 vCPUs (AMD EPYC, Intel Xeon).", "r²SCAN relaxations of one site, in our DFT code, 2 runs (127 to 128 atoms): 131 to 163 s each on 8 vCPUs (AMD EPYC, AMD EPYC 9755)."]}